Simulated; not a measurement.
{"formula": "CuNiSe4", "space_group": "C2/m", "property": "optical response and colour of a metal", "method": {"name": "r²SCAN", "program": "dft", "known_error": "In our tests on 21 metals, its reflectance near 633 nm missed the measured one by 4 percentage points in the median, but by 19 to 28 in copper, TiN and AuAl₂, and in an earlier test by 38 in VN."}, "notes": ["The spectrum is that of independent particles, without local fields or spin–orbit coupling. The free electrons' damping isn't calculated, but taken as 0.1 eV. The transitions between bands are smeared by 0.1 eV, and their lifetimes, which would smooth peaks and dips, are left out.", "A reflectance is a flat surface's at normal incidence, and the colour is that of its mirror reflection in daylight. They and ε are means over polarisations. The film is free-standing and has that mean ε, and the sunlight is AM1.5G. The sphere is far smaller than the wavelength, and a value for a range is a mean over photon energy.", "The lowest plasmon is taken as the first energy at which ε₁ rises through zero with an ε₂ under 2, or under 5 if that zero is sharp. The strongest peak of energy loss can lie far higher. Over 8 eV ε₁ often grazes zero, so the plasmon can be many eV wide, and another zero could have counted. Its energy hasn't been tested against measurement."], "structure": {"cell": {"a": 11.412, "b": 3.605, "c": 6.361, "beta": 121.97}, "sites": [["Cu", "2a", 0, 0, 0], ["Ni", "2d", 0, 0.5, 0.5], ["Se", "4i", 0.1182, 0, 0.4384], ["Se", "4i", 0.3566, 0, 0.0576]], "relaxed_in": "r²SCAN", "starting_structure": "a calculated one from the Alexandria database"}, "values": {"unscreened_plasma_energy_of_free_electrons_eV": 4.68, "least_unscreened_plasma_energy_over_polarisations_eV": 3.56, "polarisation_of_plasmon_and_onset": "in the direction in which the crystal conducts best", "lowest_plasmon_eV": 20.5, "interband_onset_eV": null, "reflectance_percent": {"450 nm": 62, "550 nm": 70, "633 nm": 71, "650 nm": 71}, "permittivity_at_633_nm": {"ε1": -16, "ε2": 20}, "interband_ε2": {"0.5 eV": 61, "0.75 eV": 69, "1 eV": 61, "1.25 eV": 42, "1.5 eV": 31, "2 eV": 19, "3 eV": 8.1, "5 eV": 3.1}, "plasmonic_quality_−ε1/ε2_at_633_nm": 0.77, "colour_CIELAB": {"L*": 87, "a*": -1, "b*": 6, "C*": 6}, "sunlight_absorbed_by_an_opaque_piece_percent": 31, "daylight_through_a_10_nm_film_percent": 24, "width_of_hyperbolic_range_eV": 0.0, "absorption_of_a_small_sphere_in_water_um2_per_um3": {"400 to 700 nm": 18, "700 to 1350 nm": 3.5}, "mean_interband_ε2_from_800_to_2500_nm": 53}, "ground_state": {"method": "r²SCAN", "program": "dft", "energy_above_hull_meV_per_atom": 66, "magnetic_order": "none"}, "notes_on_the_results": {"notes": ["The free electrons' plasma energy is 4.68 eV (5.2 along b, 5.1 at 5° from a and 3.6 nearly perpendicular to the ab plane). The plasmon is given for light polarised in the direction in which the crystal conducts best. That polarisation's ε₁ first rises through zero at 5.18 eV, but with an ε₂ of 2.5 that is too damped to count as a plasmon. With such a loss a zero counts only if its width is under a fifth of its energy, and this one's width is 1.60 eV. The lowest zero that is sharp, or has little loss, is the plasmon at 20.50 eV.", "For light polarised in the direction in which the crystal conducts best, the ε₂ of the transitions between bands is already over 1 at 0.3 eV, the lowest energy that is looked at, so no onset is given. A clear window, in which it stays under 1 just above the plasmon, is looked for only where the plasmon lies under 5 eV.", "At 633 nm, by axis, ε is −22 + 20i at 6° from a, −21 + 19i along b and −3.5 + 22i nearly perpendicular to the ab plane. Depending on the polarisation, the reflectance runs from 60 to 77%, a contrast of 17 points.", "Between 0.5 and 5 eV, a small sphere of it in water absorbs with its most prominent peak at 4.40 eV, where its cross-section for each volume is 102 μm² per μm³ and ε is −2.6 + 2.8i for the polarisation that absorbs most. The sphere's plasmon needs ε₁ near −3.5 and a small ε₂.", "From 4.45 eV to 6.59 eV, ε₁ is negative for one polarisation and positive for another, and that is the widest of several such stretches. But to count as hyperbolic it has to be larger in size than ε₂ in both, and no such range is 0.05 eV wide. Within that stretch it comes nearest at 5.72 eV, where ε is −2.5 + 2.6i nearly perpendicular to the bc plane and 3.0 + 2.9i at 3° from c.", "The remaining notes are on the crystal's structure and ground state.", "Another structure of this formula, one built by analogy with a form of CuMnSe₄, in space group P2_1/c, lies 65 meV per atom below the crystal."]}, "run_times": {"this_property": ["r²SCAN single point with independent-particle optics (6 atoms, 540 k-points, 270-point k-mesh for the optics, 90 bands, k·p interpolation between the k-points): 92 s on 4 vCPUs (Intel Xeon)."]}}